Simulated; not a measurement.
{"formula": "Tl2Mg(SeO4)2·6H2O", "space_group": "P2_1/c", "property": "phonon spectrum", "method": {"name": "harmonic phonons by finite displacements in r²SCAN", "program": "The DFT code for the forces and phonopy 4.13 for the interpolation, with our own scripts for the force constants and sums", "known_error": "In our tests of r²SCAN on insulators without moments, the highest optical frequency at Γ, without any longitudinal shift, was typically 1.3% from the measured one (91 crystals) and the entropy at 298 K 1.2% (62), with nine in ten within about 6 and 4%, but one soft polar mode was 30% too low."}, "notes": ["The force constants are from frozen waves at 8 distinct wavevectors, on a superlattice that is at least 12 Å across.", "The LO–TO splitting is from Born charges and ε∞ found by perturbation theory with r²SCAN.", "The optical frequencies at Γ are without the shift of the longitudinal modes.", "The sums over the modes are given whether or not the crystal survives to each temperature, and leave out anharmonicity and thermal expansion.", "An instability between the calculated wavevectors could be missed, as could a weak one to a uniform strain.", "The Debye temperature is that of a Debye spectrum with the same mean frequency, and can lie far from the usual one, which rests on the sound waves.", "The dispersion's lines are in the reciprocal axes of the conventional cell, and run from Γ up to the wave that doubles the primitive cell. A point with * is interpolated, which is least sure for the lowest branches, and can make a real mode imaginary. At ζ = 0 the longitudinal modes have their shift for that direction. Only the lowest and the highest modes are listed, and … stands for the rest.", "Wavevectors q are in the reciprocal axes of the conventional cell.", "The vibrations are calculated without spin–orbit coupling, which can shift them with such heavy atoms.", "The remaining notes are on the crystal's structure and ground state.", "The gap in r²SCAN is typically 20 to 30% too narrow, by our tests.", "With spin–orbit coupling a gap in r²SCAN is usually too narrow, so it needn't be nearer the real one than the gap without."], "caution": "The crystal's structure or ground state is in some doubt; see the notes after the results.", "structure": {"cell": {"a": 6.299, "b": 12.543, "c": 9.35, "beta": 105.1}, "sites": [["Tl", "4e", 0.3473, 0.1558, 0.6361], ["Mg", "2a", 0, 0, 0], ["H", "4e", 0.0037, 0.1864, 0.8584], ["H", "4e", 0.0674, 0.5973, 0.7622], ["H", "4e", 0.0975, 0.1227, 0.2452], ["H", "4e", 0.3192, 0.0849, 0.2125], ["H", "4e", 0.3387, 0.5569, 0.4011], ["H", "4e", 0.3313, 0.6399, 0.5243], ["Se", "4e", 0.2671, 0.6341, 0.0904], ["O", "4e", 0.0266, 0.1111, 0.838], ["O", "4e", 0.0324, 0.677, 0.1181], ["O", "4e", 0.1656, 0.1039, 0.1658], ["O", "4e", 0.2244, 0.5658, 0.9357], ["O", "4e", 0.2911, 0.5666, 0.4919], ["O", "4e", 0.3948, 0.5554, 0.228], ["O", "4e", 0.43, 0.7364, 0.0856]], "relaxed_in": "r²SCAN", "starting_structure": "a measured one from the Crystallography Open Database"}, "values": {"has_imaginary_modes": false, "highest_frequency_cm-1": 3514, "optical_frequencies_at_gamma_cm-1": [26, 26, 30, 31, 34, 36, 37, 40, 42, 43, 44, 48, 52, 54, 58, 59, 67, 71, 75, 76, 77, 81, 84, 92, 96, 98, 104, 111, 111, 120, 121, 126, 128, 128, 136, 144, 144, 153, 155, 158, 162, 163, 171, 174, 174, 177, 178, 182, 190, 198, 211, 230, 230, 240, 240, 245, 251, 254, 257, 261, 262, 263, 271, 301, 303, 314, 315, 317, 317, 325, 330, 345, 348, 349, 349, 377, 385, 388, 390, 391, 393, 400, 409, 410, 411, 414, 415, 417, 429, 432, 434, 437, 439, 481, 482, 595, 596, 610, 612, 613, 621, 638, 639, 645, 648, 653, 659, 725, 730, 734, 738, 757, 760, 769, 771, 775, 777, 780, 784, 817, 817, 818, 820, 825, 825, 831, 831, 833, 835, 837, 843, 847, 847, 852, 853, 854, 862, 864, 864, 869, 874, 878, 878, 879, 882, 883, 888, 1650, 1650, 1651, 1653, 1668, 1669, 1669, 1670, 1681, 1684, 1685, 1685, 3335, 3335, 3338, 3340, 3377, 3378, 3380, 3382, 3388, 3389, 3390, 3397, 3400, 3401, 3403, 3440, 3455, 3458, 3463, 3464, 3480, 3483, 3484, 3491], "highest_longitudinal_frequency_at_gamma_cm-1": 3514, "frequencies_at_zone_boundary_cm-1": {"q = (0, 1/2, 0)": [15, 15, 18, 18, 30, 30, 33, 33, 38, 38, 40, 40, 47, 47, 50, 50, 60, 60, 62, 62, 73, 73, 79, 79, 84, 84, 88, 88, 104, 104, 114, 114, 121, 121, 127, 127, 134, 134, 144, 144, 150, 150, 161, 161, 165, 165, 174, 174, 179, 179, 195, 195, 202, 202, 230, 230, 242, 242, 248, 248, 255, 255, 261, 261, 268, 268, 301, 301, 314, 314, 318, 318, 327, 327, 346, 346, 350, 350, 382, 382, 387, 387, 398, 398, 402, 402, 406, 406, 420, 420, 428, 428, 433, 433, 440, 440, 482, 482, 596, 596, 611, 611, 620, 620, 639, 639, 646, 646, 660, 660, 727, 727, 740, 740, 761, 761, 770, 770, 778, 778, 781, 781, 817, 817, 820, 820, 825, 825, 834, 834, 836, 836, 841, 841, 843, 843, 859, 859, 864, 864, 867, 867, 873, 873, 877, 877, 882, 882, 888, 888, 1650, 1650, 1651, 1651, 1669, 1669, 1670, 1670, 1682, 1682, 1686, 1686, 3335, 3335, 3339, 3339, 3377, 3377, 3380, 3380, 3388, 3388, 3398, 3398, 3400, 3400, 3435, 3435, 3458, 3458, 3467, 3467, 3481, 3481, 3489, 3489], "q = (0, 0, 1/2)": [20, 20, 27, 27, 28, 28, 32, 32, 34, 34, 42, 42, 48, 48, 54, 54, 59, 59, 71, 71, 77, 77, 80, 80, 90, 90, 92, 92, 98, 98, 103, 103, 122, 122, 124, 124, 133, 133, 137, 137, 145, 145, 157, 157, 168, 168, 182, 182, 190, 190, 197, 197, 203, 203, 231, 231, 237, 237, 249, 249, 250, 250, 266, 266, 268, 268, 295, 295, 313, 313, 320, 320, 328, 328, 341, 341, 355, 355, 382, 382, 389, 389, 397, 397, 407, 407, 414, 414, 422, 422, 424, 424, 429, 429, 436, 436, 482, 482, 594, 594, 611, 611, 616, 616, 638, 638, 645, 645, 658, 658, 725, 725, 740, 740, 765, 765, 772, 772, 776, 776, 780, 780, 817, 817, 818, 818, 826, 826, 832, 832, 834, 834, 836, 836, 846, 846, 854, 854, 857, 857, 866, 866, 874, 874, 881, 881, 886, 886, 892, 892, 1650, 1650, 1653, 1653, 1668, 1668, 1670, 1670, 1684, 1684, 1685, 1685, 3339, 3339, 3347, 3347, 3377, 3377, 3381, 3381, 3390, 3390, 3398, 3398, 3400, 3400, 3415, 3415, 3459, 3459, 3471, 3471, 3486, 3486, 3496, 3496], "q = (1/2, 0, 0)": [24, 24, 29, 29, 31, 32, 33, 36, 40, 41, 41, 41, 46, 53, 54, 55, 63, 67, 70, 70, 71, 76, 78, 84, 85, 92, 95, 97, 99, 102, 104, 106, 110, 120, 121, 122, 127, 130, 138, 139, 139, 142, 142, 155, 158, 167, 178, 180, 183, 185, 192, 193, 206, 214, 229, 235, 236, 240, 252, 253, 257, 258, 262, 266, 268, 273, 287, 290, 320, 321, 322, 324, 327, 336, 342, 342, 346, 349, 372, 377, 385, 386, 390, 391, 393, 397, 409, 412, 414, 422, 424, 429, 431, 431, 435, 441, 498, 499, 598, 598, 616, 622, 622, 627, 642, 643, 645, 647, 659, 661, 730, 734, 734, 741, 751, 757, 775, 777, 777, 777, 781, 781, 815, 818, 819, 820, 823, 825, 827, 828, 835, 835, 837, 842, 845, 848, 852, 852, 863, 865, 868, 869, 869, 872, 878, 880, 882, 888, 892, 908, 1650, 1651, 1652, 1652, 1669, 1669, 1670, 1672, 1679, 1680, 1685, 1686, 3336, 3340, 3340, 3342, 3375, 3376, 3381, 3382, 3387, 3389, 3390, 3392, 3404, 3409, 3425, 3431, 3444, 3446, 3448, 3449, 3498, 3498, 3500, 3509], "q = (1/2, 1/2, 0)": [25, 25, 28, 28, 30, 30, 36, 36, 38, 38, 42, 42, 52, 52, 56, 56, 64, 64, 69, 69, 76, 76, 82, 82, 89, 89, 95, 95, 101, 101, 111, 111, 115, 115, 118, 118, 125, 125, 137, 137, 139, 139, 153, 153, 163, 163, 170, 170, 189, 189, 194, 194, 206, 206, 236, 236, 240, 240, 249, 249, 260, 260, 264, 264, 270, 270, 288, 288, 321, 321, 322, 322, 331, 331, 343, 343, 348, 348, 373, 373, 385, 385, 391, 391, 400, 400, 407, 407, 418, 418, 425, 425, 432, 432, 439, 439, 499, 499, 598, 598, 618, 618, 626, 626, 642, 642, 647, 647, 659, 659, 731, 731, 739, 739, 755, 755, 774, 774, 779, 779, 780, 780, 816, 816, 819, 819, 825, 825, 827, 827, 834, 834, 840, 840, 847, 847, 850, 850, 863, 863, 869, 869, 873, 873, 878, 878, 882, 882, 902, 902, 1651, 1651, 1652, 1652, 1669, 1669, 1671, 1671, 1679, 1679, 1685, 1685, 3338, 3338, 3341, 3341, 3376, 3376, 3382, 3382, 3387, 3387, 3392, 3392, 3406, 3406, 3428, 3428, 3445, 3445, 3449, 3449, 3498, 3498, 3506, 3506], "q = (1/2, 1/2, 1/2)": [25, 25, 28, 28, 30, 30, 34, 34, 35, 35, 43, 43, 49, 49, 54, 54, 62, 62, 68, 68, 70, 70, 74, 74, 90, 90, 94, 94, 103, 103, 108, 108, 111, 111, 114, 114, 130, 130, 142, 142, 144, 144, 150, 150, 166, 166, 184, 184, 187, 187, 197, 197, 210, 210, 229, 229, 242, 242, 245, 245, 256, 256, 261, 261, 271, 271, 297, 297, 310, 310, 325, 325, 326, 326, 345, 345, 349, 349, 374, 374, 387, 387, 389, 389, 402, 402, 412, 412, 415, 415, 424, 424, 433, 433, 437, 437, 499, 499, 598, 598, 617, 617, 625, 625, 642, 642, 646, 646, 660, 660, 734, 734, 739, 739, 748, 748, 776, 776, 777, 777, 782, 782, 815, 815, 822, 822, 826, 826, 828, 828, 836, 836, 841, 841, 845, 845, 849, 849, 869, 869, 870, 870, 873, 873, 882, 882, 884, 884, 888, 888, 1651, 1651, 1652, 1652, 1669, 1669, 1671, 1671, 1679, 1679, 1686, 1686, 3338, 3338, 3340, 3340, 3376, 3376, 3382, 3382, 3388, 3388, 3391, 3391, 3408, 3408, 3427, 3427, 3446, 3446, 3448, 3448, 3500, 3500, 3504, 3504], "q = (0, 1/2, 1/2)": [26, 26, 27, 27, 29, 29, 31, 31, 35, 35, 40, 40, 51, 51, 54, 54, 59, 59, 67, 67, 76, 76, 83, 83, 86, 86, 94, 94, 95, 95, 112, 112, 118, 118, 122, 122, 129, 129, 138, 138, 147, 147, 158, 158, 166, 166, 186, 186, 187, 187, 196, 196, 207, 207, 230, 230, 239, 239, 247, 247, 251, 251, 265, 265, 267, 267, 293, 293, 313, 313, 320, 320, 328, 328, 344, 344, 352, 352, 382, 382, 389, 389, 400, 400, 402, 402, 413, 413, 417, 417, 426, 426, 431, 431, 438, 438, 482, 482, 594, 594, 611, 611, 616, 616, 638, 638, 646, 646, 658, 658, 725, 725, 741, 741, 765, 765, 773, 773, 775, 775, 778, 778, 818, 818, 818, 818, 826, 826, 832, 832, 835, 835, 837, 837, 849, 849, 849, 849, 864, 864, 868, 868, 873, 873, 877, 877, 888, 888, 891, 891, 1651, 1651, 1652, 1652, 1668, 1668, 1671, 1671, 1684, 1684, 1685, 1685, 3340, 3340, 3344, 3344, 3377, 3377, 3380, 3380, 3394, 3394, 3395, 3395, 3404, 3404, 3414, 3414, 3459, 3459, 3471, 3471, 3489, 3489, 3492, 3492], "q = (1/2, 0, 1/2)": [26, 26, 28, 28, 31, 31, 34, 34, 35, 35, 41, 41, 48, 48, 56, 56, 60, 60, 64, 64, 72, 72, 75, 75, 84, 84, 95, 95, 100, 100, 107, 107, 116, 116, 119, 119, 125, 125, 141, 141, 148, 148, 157, 157, 163, 163, 181, 181, 184, 184, 202, 202, 207, 207, 232, 232, 238, 238, 248, 248, 253, 253, 261, 261, 271, 271, 298, 298, 310, 310, 323, 323, 329, 329, 343, 343, 349, 349, 375, 375, 385, 385, 391, 391, 400, 400, 411, 411, 417, 417, 424, 424, 430, 430, 440, 440, 498, 498, 599, 599, 617, 617, 625, 625, 642, 642, 646, 646, 660, 660, 734, 734, 738, 738, 748, 748, 775, 775, 778, 778, 782, 782, 817, 817, 820, 820, 824, 824, 828, 828, 837, 837, 843, 843, 844, 844, 849, 849, 867, 867, 870, 870, 874, 874, 879, 879, 887, 887, 888, 888, 1651, 1651, 1653, 1653, 1669, 1669, 1671, 1671, 1679, 1679, 1686, 1686, 3338, 3338, 3340, 3340, 3376, 3376, 3382, 3382, 3388, 3388, 3392, 3392, 3409, 3409, 3426, 3426, 3446, 3446, 3448, 3448, 3499, 3499, 3506, 3506]}, "dispersion_cm-1": {"(ζ, 0, 0)": {"ζ = 0": [0, 0, 0, 26, 26, 30, 31, 34, 37, 37, 40, 42, 44, 44, 48, 54, 58, "…", 3464, 3483, 3484, 3491, 3496], "ζ = 1/4*": [18, 20, 26, 28, 30, 32, 34, 36, 36, 39, 39, 42, 45, 48, 51, "…", 3457, 3491, 3493, 3498, 3502], "ζ = 1/2": [24, 24, 29, 29, 31, 32, 33, 36, 40, 41, 41, 41, 46, 53, 54, "…", 3449, 3498, 3498, 3500, 3509]}, "(0, ζ, 0)": {"ζ = 0": [0, 0, 0, 26, 27, 30, 31, 34, 37, 37, 40, 42, 43, 44, 52, 53, 54, "…", 3471, 3480, 3484, 3484, 3491], "ζ = 1/4*": [8, 10, 19, 23, 25, 30, 31, 34, 37, 38, 38, 41, 44, 47, 51, "…", 3470, 3480, 3482, 3486, 3490], "ζ = 1/2": [15, 15, 18, 18, 30, 30, 33, 33, 38, 38, 40, 40, 47, 47, 50, 50, 60, 60, 62, 62, 73, 73, 79, 79, 85, 85, 88, 88, 104, 104, "…", 3435, 3435, 3457, 3457, 3467, 3467, 3481, 3481, 3489, 3489]}, "(0, 0, ζ)": {"ζ = 0": [0, 0, 0, 26, 26, 30, 31, 34, 37, 38, 40, 42, 44, 46, 48, 53, 54, "…", 3471, 3483, 3484, 3491, 3499], "ζ = 1/4*": [12, 15, 24, 26, 28, 29, 31, 33, 34, 35, 39, 43, 47, 50, 53, "…", 3471, 3484, 3485, 3493, 3498], "ζ = 1/2": [20, 20, 27, 27, 28, 28, 32, 32, 34, 34, 42, 42, 48, 48, 54, 54, 59, 59, 71, 71, 77, 77, 80, 80, 90, 90, 92, 92, 98, 98, "…", 3415, 3415, 3459, 3459, 3471, 3471, 3486, 3486, 3496, 3496]}}, "density_of_states": {"bin_width_cm-1": 200, "percent_of_modes": [28, 17, 8, 12, 15, 0, 0, 0, 6, 0, 0, 0, 0, 0, 0, 0, 7, 6]}, "mean_frequency_cm-1": 877, "mean_frequency_by_element_cm-1": {"Tl": 40, "Mg": 320, "H": 1700, "Se": 321, "O": 410}, "debye_temperature_of_the_mean_frequency_K": 1682, "widest_gap_cm-1": 1649, "branch_groups": [{"branches": 54, "range_cm-1": [0, 214], "kinetic_energy_percent": {"O": 59, "Tl": 22, "Se": 12}}, {"branches": 12, "range_cm-1": [229, 273], "kinetic_energy_percent": {"O": 83, "H": 10}}, {"branches": 2, "range_cm-1": [287, 303], "kinetic_energy_percent": {"O": 91}}, {"branches": 10, "range_cm-1": [310, 355], "kinetic_energy_percent": {"O": 94}}, {"branches": 18, "range_cm-1": [372, 443], "kinetic_energy_percent": {"O": 72, "Se": 13, "Mg": 11}}, {"branches": 2, "range_cm-1": [481, 499], "kinetic_energy_percent": {"O": 46, "Mg": 45}}, {"branches": 6, "range_cm-1": [594, 627], "kinetic_energy_percent": {"H": 93}}, {"branches": 6, "range_cm-1": [638, 666], "kinetic_energy_percent": {"H": 95}}, {"branches": 12, "range_cm-1": [725, 789], "kinetic_energy_percent": {"H": 89}}, {"branches": 28, "range_cm-1": [815, 911], "kinetic_energy_percent": {"O": 47, "H": 43}}, {"branches": 4, "range_cm-1": [1650, 1653], "kinetic_energy_percent": {"H": 94}}, {"branches": 4, "range_cm-1": [1668, 1672], "kinetic_energy_percent": {"H": 94}}, {"branches": 4, "range_cm-1": [1679, 1686], "kinetic_energy_percent": {"H": 93}}, {"branches": 4, "range_cm-1": [3335, 3356], "kinetic_energy_percent": {"H": 94}}, {"branches": 20, "range_cm-1": [3375, 3514], "kinetic_energy_percent": {"H": 94}}], "zero_point_energy_meV_per_atom": 163.1, "vibrational_free_energy_meV_per_atom": {"50 K": 162, "100 K": 160, "200 K": 149, "298 K": 133, "600 K": 55, "1000 K": -91}, "vibrational_entropy_J_per_K_mol_atoms": {"50 K": 3.2, "100 K": 7.1, "200 K": 13.4, "298 K": 18.5, "600 K": 30.1, "1000 K": 40.1}, "isochoric_heat_capacity_J_per_K_mol_atoms": {"50 K": 4.1, "100 K": 7.1, "200 K": 11.3, "298 K": 14.2, "600 K": 18.6, "1000 K": 20.9}, "isochoric_specific_heat_at_298_K_J_per_g_K": 0.533, "mean_on_site_force_constant_N_per_m": {"Tl": 27, "Mg": 187, "H": 259, "Se": 929, "O": 382}, "rms_displacement_along_one_axis_at_298_K_Å": {"Tl": 0.188, "Mg": 0.132, "H": 0.195, "Se": 0.14, "O": 0.178}, "rms_displacement_along_one_axis_at_0_K_Å": {"Tl": 0.049, "Mg": 0.059, "H": 0.138, "Se": 0.046, "O": 0.076}, "rms_displacement_by_axis_at_298_K_Å": {"Tl": {"a": 0.186, "b": 0.183, "c": 0.189}, "Mg": {"a": 0.136, "b": 0.134, "c": 0.128}, "H": {"a": 0.195, "b": 0.197, "c": 0.189}, "Se": {"a": 0.149, "b": 0.142, "c": 0.131}, "O": {"a": 0.182, "b": 0.175, "c": 0.177}}}, "ground_state": {"method": "r²SCAN", "program": "dft", "energy_above_hull_meV_per_atom": 0, "magnetic_order": "none"}, "notes_on_the_results": {"notes": ["The zone's boundary is listed only where a wave doubles the cell. The softest mode there has 56% of its kinetic energy on Tl, 24% on O and 17% on Se, and moves the atoms mostly along a.", "The remaining notes are on the crystal's structure and ground state.", "The ground state's band edges weren't searched for again with spin–orbit coupling, so its gap with that may be too wide."]}, "run_times": {"this_property": ["r²SCAN single point, 431 runs: from 10 s (62 atoms, 24 k-points) to 2.1 min (124 atoms, 12 k-points) on 16 vCPUs, summing to 3.6 h.", "r²SCAN DFPT permittivity and Born charges with their ground state (62 atoms, 12 k-points, further k-points of its own for the field's response): 60 s on 16 vCPUs (Intel Xeon).", "phonopy, phonon spectrum and thermal properties from given force constants (62 atoms): 23 s on 4 vCPUs (AMD EPYC).", "phonopy, phonon density of states from given force constants (62 atoms): 7 s on 4 vCPUs (AMD EPYC).", "phonopy, phonon dispersion from given force constants (62 atoms): 3 s on 4 vCPUs (AMD EPYC).", "Together these used 58 vCPU-hours."]}}